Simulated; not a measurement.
{"formula": "CsPaUO6", "space_group": "Imma", "property": "electric field gradients and quadrupole couplings", "method": {"name": "r²SCAN", "program": "dft", "known_error": "In our tests on 74 crystals, 83 quadrupole couplings of various elements lay typically 10% from the measured ones, and within 25% four times in five, though small ones can be far off."}, "notes": ["The gradients are for atoms at rest. Vzz is the tensor's principal value of largest size. A coupling is the size of eQVzz/h, for the isotope's tabulated quadrupole moment Q (Stone, IAEA, INDC(NDS)-0833, 2021). A site's number counts its element's sites in the structure's order. The gradients are calculated with harder PAW data than usual, which can change the gradients at elements other than Pa by about a tenth.", "Spin–orbit coupling is left out, which can move the gradients at and beside Pa and U. In our tests it moved some heavy elements' by next to nothing, and Bi's in Bi₂Se₃ by over half.", "The remaining notes are on the crystal's structure and ground state.", "Few compounds of Pa have been made, so a missing competing phase is likelier than usual.", "Where empty 5f levels set the gap, that in r²SCAN can be far narrower than a hybrid functional's, and we haven't tested it against measurement.", "With spin–orbit coupling a gap in r²SCAN is usually too narrow, so it needn't be nearer the real one than the gap without."], "caution": "Some of these results are doubtful; see the notes after them.", "values": {"sites": {"Cs": {"Vzz_1e21_V_per_m2": 0.25, "asymmetry": 0.18, "isotope": "133Cs", "quadrupole_coupling_size_MHz": 0.021, "highest_NQR_line_MHz": 0.004}, "Pa": {"Vzz_1e21_V_per_m2": 9.43, "asymmetry": 0.82, "Vzz_axis": "at 78° to its shortest bond (to O)"}, "U": {"Vzz_1e21_V_per_m2": 7.58, "asymmetry": 0.15}, "O1": {"Vzz_1e21_V_per_m2": -0.36, "asymmetry": 0.95, "isotope": "17O", "quadrupole_coupling_size_MHz": 0.223, "highest_NQR_line_MHz": 0.059}, "O2": {"Vzz_1e21_V_per_m2": 2.22, "asymmetry": 0.53, "isotope": "17O", "quadrupole_coupling_size_MHz": 1.38, "highest_NQR_line_MHz": 0.393}, "O3": {"Vzz_1e21_V_per_m2": 1.65, "asymmetry": 0.68, "isotope": "17O", "quadrupole_coupling_size_MHz": 1.02, "highest_NQR_line_MHz": 0.284}}}, "structure": {"cell": {"a": 7.961, "b": 8.008, "c": 11.267}, "sites": [["Cs", "4e", 0, 0.25, 0.6259], ["Pa", "4c", 0.25, 0.25, 0.25], ["U", "4a", 0, 0, 0], ["O", "4e", 0, 0.25, 0.319], ["O", "4e", 0, 0.25, 0.9403], ["O", "16j", 0.184, 0.0539, 0.1228]], "relaxed_in": "r²SCAN", "starting_structure": "a calculated one from the Alexandria database"}, "ground_state": {"method": "r²SCAN", "program": "dft", "energy_above_hull_meV_per_atom": 7, "magnetic_order": "none"}, "notes_on_the_results": {"notes": ["Where the asymmetry is near 1, Vzz's sign and axis say little."]}, "run_times": {"this_property": ["r²SCAN single point with electric field gradients (18 atoms, 5×5×5 k-mesh, 800 eV cutoff): 62 s on 16 vCPUs (AMD EPYC)."]}}